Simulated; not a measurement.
{"formula": "La2Pt2GeAs", "space_group": "P-6m2", "property": "relaxed structure and formation energy", "method": {"name": "r²SCAN", "program": "our DFT code", "known_error": "On alloys and other crystals with few anions or none in our tests, it missed measured formation enthalpies by 0.05 eV per atom and volumes by 1.5% on average. Its competing phases and elements may have used any of our builds. Put on one zero, their energies agreed within 0.13 meV per atom in nine of ten, but about one magnetic run in fifty ended in another state."}, "notes": ["A learned potential took the relaxation's first steps, and DFT finished it. No distortion of lower symmetry was looked for, except any that an order of spins or orbitals brings, so the crystal may be unstable against one.", "The values with spin–orbit coupling rest on a further run, with no atom moved. All the others leave it out. In our tests on six compounds, our DFT code and VASP differed by 0.01 eV per atom on average in the coupling's effect on the formation energy.", "The hull is built from a list of measured and predicted phases of these elements, in the same method. Most of those were relaxed by a learned potential and then loosely by DFT, which in a few left the potential's cell as it was.", "In our tests the cohesive energies of 22 transition metals missed by 0.4 eV per atom on average, and a compound carries its elements' errors in proportion.", "The states at the Fermi level are averaged over about 0.1 eV.", "A label such as Pt1 counts that element's sites, in the structure's order.", "Our list of phases has no other structure of this formula, so none was compared."], "values": {"formation_energy_eV_per_atom": -1.329, "energy_above_hull_meV_per_atom": 15, "cohesive_energy_eV_per_atom": 5.66, "band_gap_eV": 0.0, "states_at_fermi_level_per_eV_per_atom": 0.48, "unenhanced_sommerfeld_coefficient_mJ_per_K2_per_mol_of_atoms": 1.14, "density_g_per_cm3": 9.9, "volume_Å3_per_atom": 22.8, "magnetic_order": "none", "formation_energy_with_spin_orbit_eV_per_atom": -1.313, "band_gap_with_spin_orbit_eV": 0.0, "states_at_fermi_level_with_spin_orbit_per_eV_per_atom": 0.49, "dimensions_of_bonding": 3, "is_polar": false, "nearest_neighbours_Å": {"Pt–As": 2.51, "Pt–Ge": 2.51, "La–Pt": 3.26}, "neighbours": {"La": "6 Pt (3 at 3.26 and 3 at 3.27 Å), 3 As at 3.26 Å and 3 Ge at 3.27 Å", "Pt1": "3 As at 2.51 Å and 6 La at 3.26 Å [PtAs₃ trigonal plane]", "Pt2": "3 Ge at 2.51 Å and 6 La at 3.27 Å", "Ge": "3 Pt at 2.51 Å and 6 La at 3.27 Å", "As": "3 Pt at 2.51 Å and 6 La at 3.26 Å"}, "lowest_mixture_of_other_formulas": [{"formula": "LaPt2Ge2", "space_group": "P2_1/c", "share_of_atoms": 0.365, "formation_energy_eV_per_atom": -1.045, "structure_is_from": "the Materials Project"}, {"formula": "LaAs", "space_group": "Fm-3m", "share_of_atoms": 0.333, "formation_energy_eV_per_atom": -1.838, "structure_is_from": "the Materials Project"}, {"formula": "La7Pt16", "space_group": "I-42m", "share_of_atoms": 0.24, "formation_energy_eV_per_atom": -1.148, "structure_is_by_analogy": true}, {"formula": "LaPtGe", "space_group": "I4_1md", "share_of_atoms": 0.062, "formation_energy_eV_per_atom": -1.206, "structure_is_from": "the Materials Project"}], "energy_above_that_mixture_meV_per_atom": 15}, "structure": {"cell": {"a": 4.35, "c": 8.347}, "sites": [["La", "2g", 0, 0, 0.249], ["Pt", "1c", "1/3", "2/3", 0], ["Pt", "1f", "2/3", "1/3", 0.5], ["Ge", "1d", "1/3", "2/3", 0.5], ["As", "1e", "2/3", "1/3", 0]], "relaxed_in": "r²SCAN", "before_relaxation": {"source": "a calculated one from the Open Quantum Materials Database", "space_group": "P-6m2", "cell": {"a": 4.381, "c": 8.286}, "sites": [["La", "2g", 0, 0, 0.2481], ["Pt", "1c", "1/3", "2/3", 0], ["Pt", "1f", "2/3", "1/3", 0.5], ["Ge", "1d", "1/3", "2/3", 0.5], ["As", "1e", "2/3", "1/3", 0]]}}, "notes_on_the_results": {"notes": ["Through its 3 As, La shares a face with 1 La, edges with 3 Pt, and corners with 12 La (La–As–La 84 to 135°) and 3 Pt. Through its 3 As, Pt1 shares edges with 6 La, and corners with 6 La and 6 Pt (Pt–As–Pt 120°). That count leaves out Ge.", "The formation energy is relative to double hcp La, fcc Pt, diamond Ge and black As (not its usual form).", "No lower state came from starting with parallel spins."]}, "run_times": {"relaxation_and_ground_state": ["The learned potential PET-MAD, first guess at the structure, which DFT may not use (6 atoms): 14 s on 4 vCPUs (AMD EPYC).", "Our DFT code, r²SCAN single point, 5 runs (6 atoms): from 9 s (320 k-points, light settings) to 23 s (864 k-points) on 4 vCPUs (AMD EPYC), summing to 77 s.", "Our DFT code, r²SCAN relaxation (6 atoms, 405 k-points, 4 steps): 16 s on 4 vCPUs (AMD EPYC).", "Our DFT code, r²SCAN single point with band energies (6 atoms, 405 k-points, bands at 147 k-points): 25 s on 4 vCPUs (AMD EPYC).", "Our DFT code, r²SCAN single point with density of states (6 atoms, 196 k-points, 1,568-point k-mesh for the density of states): 22 s on 4 vCPUs (AMD EPYC).", "Our DFT code, r²SCAN+SOC single point with density of states (6 atoms, 196 k-points, 1,568-point k-mesh for the density of states): 17 s on 16 vCPUs (AMD EPYC).", "Together these used 15 vCPU-minutes."]}}